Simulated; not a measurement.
{"formula": "Zn2PaBr8", "space_group": "C2/m", "property": "relaxed structure and formation energy", "method": {"name": "r²SCAN+rVV10", "program": "dft", "known_error": "On compounds of Pa to Cm in our tests, with or without rVV10, it missed over 50 measured formation enthalpies by 0.07 to 0.08 eV per atom and 147 volumes by 2.2% on average. Its competing phases and elements may have used any of our builds. Put on one zero, their energies agreed within 0.13 meV per atom in nine of ten, but about one magnetic run in fifty ended in another state."}, "notes": ["The values with spin–orbit coupling rest on a further run, with no atom moved and the spins started along c. All the others leave it out. With Pa to Cm we haven't tested the coupling's effect on the formation energy against measurement, and it can differ much between functionals and between programs.", "The hull is built from a list of measured and predicted phases of these elements, in the same method. Most of those were relaxed by a learned potential and then loosely by DFT, which in a few left the potential's cell as it was.", "In our tests the cohesive energies of Th to Cm missed by up to 1 eV per atom.", "A label such as Br1 counts that element's sites, in the structure's order.", "Our list of phases has no other structure of this formula, so none was compared.", "Few compounds of Pa have been made, so a missing competing phase is likelier than usual.", "A partly filled 5f shell has several states in r²SCAN, and a calculation can end in one that is up to 0.1 eV per atom above the lowest, with another gap and another ranking of the magnetic orders.", "The moments on protactinium are the spins alone, without the orbital moment, which opposes the spin and is usually as large or larger. The real moments on protactinium, and their order, may be quite different, or they may vanish.", "Protactinium has no stable isotope, so this crystal is radioactive.", "With spin–orbit coupling a gap in r²SCAN+rVV10 is usually too narrow, so it needn't be nearer the real one than the gap without.", "r²SCAN+rVV10 can choose the wrong magnetic order, or give one to a crystal that really has none."], "caution": "Some of these results are doubtful; see the notes after them.", "values": {"formation_energy_eV_per_atom": -1.257, "energy_above_hull_meV_per_atom": 62, "cohesive_energy_eV_per_atom": 3.26, "band_gap_eV": 1.15, "gap_is_direct": true, "least_direct_gap_eV": 1.15, "density_g_per_cm3": 4.18, "volume_Å3_per_atom": 36.18, "magnetic_order": "ferromagnetic", "kind_of_order_is_decided_in_this_method": false, "net_moment_μB_per_formula_unit": 1.0, "formation_energy_with_spin_orbit_eV_per_atom": -1.253, "band_gap_with_spin_orbit_eV": 0.98, "dimensions_of_bonding": 1, "is_polar": false, "nearest_neighbours_Å": {"Zn–Br": 2.4, "Pa–Br": 2.71}, "neighbours": {"Zn": "4 Br (1 at 2.40 and 3 at 2.43 Å) [ZnBr₄ tetrahedron, angles 99 to 114°]", "Pa": "6 Br (2 at 2.71 and 4 at 2.88 Å) [PaBr₆ octahedron, angles 84 to 96°]", "Br1": "2 Zn at 2.40 and 2.43 Å (81° apart)", "Br2": "1 Pa at 2.71 Å", "Br3": "1 Zn at 2.43 Å and 1 Pa at 2.88 Å"}, "shortest_distances_of_other_pairs_Å": {"Zn–Zn": 3.15, "Zn–Pa": 3.54}, "lowest_mixture_of_other_formulas": [{"formula": "ZnBr2", "space_group": "I4_1/acd", "share_of_atoms": 0.545, "formation_energy_eV_per_atom": -1.011, "structure_is_from": "the Materials Project"}, {"formula": "PaBr4", "space_group": "I4_1/a", "share_of_atoms": 0.455, "formation_energy_eV_per_atom": -1.688, "structure_is_by_analogy": true}], "energy_above_that_mixture_meV_per_atom": 62}, "structure": {"cell": {"a": 7.239, "b": 11.282, "c": 10.118, "beta": 105.61}, "sites": [["Zn", "4i", 0.0471, 0, 0.6611], ["Pa", "2a", 0, 0, 0], ["Br", "4i", 0.2576, 0, 0.514], ["Br", "4i", 0.3729, 0, 0.1476], ["Br", "8j", 0.0819, 0.1706, 0.8121]], "relaxed_in": "r²SCAN+rVV10", "before_relaxation": {"source": "a calculated one from the Alexandria database", "space_group": "C2/m", "cell": {"a": 8.15, "b": 11.97, "c": 10.367, "beta": 106.61}, "sites": [["Zn", "4i", 0.0246, 0, 0.6581], ["Pa", "2a", 0, 0, 0], ["Br", "4i", 0.2367, 0, 0.532], ["Br", "4i", 0.3402, 0, 0.13], ["Br", "8j", 0.0509, 0.1623, 0.8079]]}}, "notes_on_the_results": {"notes": ["DFT reaches this structure both by itself and after a learned potential has taken the relaxation's first steps. No distortion of lower symmetry was looked for, except any that an order of spins or orbitals brings, so the crystal may be unstable against one.", "The lowest orders that were compared lie within 1 meV per magnetic atom of each other, so in this method the crystal would order only below about 10 K, if at all, unless other pairs of spins couple more strongly.", "Through its 4 Br, Zn shares edges with 1 Zn and 1 Pa. Through its 6 Br, Pa shares edges with 2 Zn.", "The strongest bonds, judged by their lengths, form chains, and the shortest contact between those is Br–Br at 3.60 Å.", "The formation energy is relative to hcp Zn, tetragonal Pa and solid Br₂.", "The PaBr₄ in the mixture lies 4 meV per atom below a measured form, which is in space group I4_1/amd (COD 1527192).", "The magnetic order is undecided, since the lowest states are too close to rank with confidence.", "The band gap is direct, at the zone-boundary point k = (0, 0, 0.5). Both edges of the gap belong to the majority spin. r²SCAN puts the filled 5f levels of protactinium too high and the empty ones too low, so the real gap may be much wider than r²SCAN's, as it was by 1.5 to 2 eV in our tests of three dioxides. Here k is in the reciprocal axes of the conventional cell."]}, "run_times": {"relaxation_and_ground_state": ["The learned potential PET-MAD, first guess at the structure, which DFT may not use (11 atoms): 10 s on 4 vCPUs (AMD EPYC).", "r²SCAN+rVV10 single point, 8 runs (11 atoms): from 10 s (18 k-points, light settings) to 26 s (24 k-points, spin-polarised, light settings) on 4 vCPUs (Intel Xeon), summing to 2.4 min.", "r²SCAN+rVV10 single point, 11 runs (spin-polarised, light settings): from 7 s (22 atoms, 9 k-points) to 18 s (22 atoms, 24 k-points) on 16 vCPUs, summing to 1.9 min.", "r²SCAN+rVV10 relaxation, 6 runs (spin-polarised): from 9 s (11 atoms, 18 k-points, 2 steps) to 25 s (11 atoms, 24 k-points, 7 steps) on 16 vCPUs (Intel Xeon), summing to 1.7 min.", "r²SCAN+rVV10 single point with band energies, 3 runs (11 atoms, spin-polarised): from 10 s (18 k-points, bands at 17 k-points) to 61 s (96 k-points, bands at 79 k-points) on 16 vCPUs (Intel Xeon), summing to 86 s.", "r²SCAN+rVV10+SOC single point with band energies, 2 runs (11 atoms, 18 k-points): 20 s (with a search for the band edges over many further k-points) and 28 s (bands at 17 k-points) on 16 vCPUs (Intel Xeon).", "Together these used 1.7 vCPU-hours."]}}